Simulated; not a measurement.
{"defect": "a vacancy of O", "passivant": "N", "place": "0.8 Å into the amorphous Al₂O₃ from interface 1, the Ga face, (0001), of Al₀.₂₅Ga₀.₇₅N under Al₂O₃", "stack": "Al₂O₃ on Al₀.₂₅Ga₀.₇₅N(0001)", "series": ["the passivants of one O vacancy (at O161, a vacancy of O) in a stack of Al₂O₃ on Al₀.₂₅Ga₀.₇₅N(0001), by the passivant"], "model": "The clean cell has 285 atoms and is 11.5 × 11.5 Å in the plane. It repeats 13 Å of Al₀.₂₅Ga₀.₇₅N and 11 Å of amorphous Al₂O₃, with no vacuum. The cell is a periodic stack of 13 Å of Al₀.₂₅Ga₀.₇₅N(0001), at GaN's r²SCAN lattice in the plane, and 11 Å of amorphous Al₂O₃, of about 3.2 g/cm³. The alloy's Al atoms lie at random, while its band edges are those of an ordered crystal. The channel's two faces have 12 N–Al, 10 Ga–O, 4 Al–O, 3 N–H and 1 Ga–H bonds. The film has just enough oxygen to close every shell. The learned potentials NEP89 and PET-MAD melted the film and cooled it over about 110 ps, with restraints that kept the faces' chosen bonds, the layers and a small dipole, and hindered its crystallising. It was chosen from several such quenches for a clean gap and a weak field in the channel, in r²SCAN, as Al₂O₃ on GaN(0001), whose elements were then changed. r²SCAN made and undid 24 defects in it, to let it settle, and relaxed its atoms and its period. A real interface has many local structures, and this is only one model. The disorder of so small a cell leaves a built-in field of about 0.6 V/nm in the film, in HSE06, which shifts its levels with depth. The Al₂O₃ has partly ordered, following the crystal, with its O in five planes, so it is no true glass, though its band edges are taken as the glass's.", "method": "Plane-wave PAW DFT in our DFT code, with waves that fade out about a cutoff of 510 eV and end at 561, the one k-point (¼, ¼, ¼) and 0.01 eV of Gaussian smearing. The meta-GGA r²SCAN and the screened hybrid HSE06 each relaxed all the atoms, at a fixed lattice. The learned potential PET-MAD, which knows no charge, relaxed 50 starts of the bare defect and 48 with the passivant, and proposed their forms. Rough neutral single points, and then the relaxed states' orbitals, suggested which charges could be stable with the Fermi level between about -0.3 and 5.1 eV on HSE06's scale below. No charge past ±4 was tried, nor past ±2 in a cell that differs from the clean one only by an O atom or an added H. This case is an exception, as its search went on to +5. r²SCAN relaxed the likeliest forms, and any that were built by rule, with the charge +2, +1 or 0 when bare and +5, +4, +3, +2, +1, 0 or −1 with the passivant. In each charge that the bare defect or the passivated one held, it also relaxed any new form among the lowest two that another learned potential found from those forms and 32 or more distortions. For the bare and the passivated defect that search had two rounds, whose starts and forms are counted together, repeats included. The second had more and other distortions, and handed up to twice as many forms to r²SCAN. There were also starts with the guest bonded to nearby O atoms, as nitrite, sulfite or selenite, and with any H of its own as a proton beside it. In the end, in the model of the images, one Gaussian and its dipole were replaced, unless that gave a lower energy, by three Gaussian charges of either sign, at the defect's centre and 4 Å above and below it, which add up to its own and are fitted to the far atoms' potential. The forms were then ranked again. HSE06 relaxed the lowest of them, and further starts. Each charge's lowest state was then solved again with a free spin and a search for lower electronic states. A charge counts only if it stays at the defect, and its periodic images are removed by this study's own solution of Komsa and Pasquarello's model for layered dielectrics. The single points are only of the charges that HSE06 holds. So small a cell can't show a shallow level. A layer's band edges are calculated apart, in the same functional on a k-mesh, and lined up by the potential at its inner atoms. They are the bulk material's, and lack a thin layer's confinement, though a monolayer's are those of the lone sheet. A crystal's have r²SCAN's shift from spin–orbit coupling, which nothing else has, and a glass's lie in the tails of its bands. No energy has vibrations or temperature.", "known_errors": "Against 10 measured activation energies of H₂'s reaction with dangling bonds and of the H's loss, with zero-point terms, HSE06 was 0.35 eV off on average (16% of their size). That missed our marks, but beat predicting no change between like cases. The others' mean misses were: HISS 0.36 eV (17%), r²SCAN 0.39 eV (18%). At the Si and Ge of a channel, its barriers counted from H₂ in the gas were on average 0.33 eV too low (21%), and its energies to free an H atom 0.48 eV too high (18%). Some of the measured barriers count from H₂ dissolved in the oxide, which could move that first error by 0.1 eV (6%) either way. Those are all in Si, SiGe, SiC or SiO₂, and no other material's, passivant's or step's energy was checked. r²SCAN's anharmonic X–H stretches were on average 2.6% from 12 measured ones, some of them on free surfaces. That failed our check, as it did no better between like cases than predicting no change. Against 10 measured levels of dangling bonds at Si and SiC under SiO₂, HSE06 was 0.58 eV off on average (28% of the gap). That failed our check, as it did no better between like cases than predicting no change. On Si its +1/0 levels were on average 0.31 eV too low (28%), and its 0/−1 levels 0.13 eV too high (12%). On SiC those of a C adatom over a second-layer C, which may not be the measured centre, were 2.01 eV too high (62%). On the hollow site, which was tried afterwards, its +1/0 level was 0.43 eV too low (13%), and its 0/−1 level 0.92 eV too high (28%). Against 46 measured levels of main-group defects in bulk crystals, placed in the middle of such stacks' channels, HSE06 gave a value for 43, and was 0.13 eV off on average (7% of the gap). That missed our marks, but beat predicting no change between like cases. Against 24 measured levels of transition metals placed likewise, HSE06 was 0.18 eV off on average (13% of the gap). That passed our check. Against 9 measured levels in insulators, which are less surely assigned, HSE06 gave a value for 7, and was 0.54 eV off on average (8% of the insulator's calculated gap), mostly too low. That missed our marks, but beat predicting no change between like cases. Against 36 measured valence offsets at insulators, HSE06 was 0.73 eV off on average (36% of their size), mostly too low. That missed our marks, but beat predicting no change between like cases. HSE06's isotropic hyperfine couplings were a median of 22% from 9 measured ones. That missed our marks, but beat predicting no change between like cases. This stack's HSE06 barrier for holes from Al₀.₂₅Ga₀.₇₅N into amorphous Al₂O₃, at its (0001) face, is 0.77 eV (77%) under the median of 2 laboratories' measurements. This stack's HSE06 barrier for electrons from Al₀.₂₅Ga₀.₇₅N into amorphous Al₂O₃, at its (0001) face, is 0.64 eV (30%) under one laboratory's measurement. A 4×4 k-mesh moved r²SCAN's formation energies of seven defects by up to 0.03 eV (about 1%) in a stack on Si that is 12 Å wide, and a Si vacancy's by 0.18 eV (about 5%) in one of 11 Å. The search for forms had one round unless the method says two, and it can miss a lower one, above all in a glass. After one round, a harder search put some charge over 0.1 eV lower in r²SCAN in 18 of 70 random defects, by 0.55 eV on average (19% of those formation energies) and up to 1.3. After two, a third round did so in 8 of 50 others, by 0.47 eV on average (23% of those formation energies) and up to 1.0. A state with fewer than two unpaired electrons had our DFT code's light search for lower electronic states, and its standard one lowered none of 180 such states. In 139 defects, VASP's r²SCAN levels on the same structures differed by 0.02 eV on average (0.8% of the first layer's HSE06 gap). In 73 cases drawn at random, a wider search from another seed found a passivated form over 0.1 eV lower in r²SCAN for 21, by up to 3.44 eV (74% of its binding energy). In 69 cases, VASP's r²SCAN binding energy on the same structures differed by 0.03 eV on average (0.5%).", "notes": ["Bare: In r²SCAN charge +2 lies 0.22 eV lower, by its relaxation alone, once the defect has moved to a site nearby, which isn't counted here.", "Bare: No vacancy was annealed. An ionic glass can close up around an ionised one, so charge +2 may reach lower forms, which would raise its levels. In two bulk cells of amorphous IGZO, anneals gained 0.5 to 0.9 eV, though much of that may have been the glass's own ageing.", "Bare: The defect may have further levels in its own layer's wider gap, since a charge whose orbital lies in the bands of Al₀.₂₅Ga₀.₇₅N can't be kept on it here.", "With the passivant: In HSE06 the search found a lower electronic state for charge +3, whose energy is given without a relaxation of its own.", "With the passivant: In r²SCAN the search found a lower electronic state for charge +3, whose energy is given without a relaxation of its own.", "With the passivant: In HSE06 these atoms have left their sites in the clean stack, by up to 1.6 Å: in charge +5 and +4, O185. The energies and levels of such a charge include that rearrangement.", "With the passivant: In HSE06's charge +5 and +4 the stack has rebonded well beyond the defect, and an atom over 5 Å away has moved by over 1 Å. Its energy and levels include that rearrangement.", "With the passivant: The defect may have further levels in its own layer's wider gap, since a charge whose orbital lies in the bands of Al₀.₂₅Ga₀.₇₅N can't be kept on it here.", "With the passivant: A level within about 1 eV of an edge of amorphous Al₂O₃ may be that of a carrier which the glass traps by itself, beside the defect.", "With the passivant: At a level outside the gap of Al₀.₂₅Ga₀.₇₅N, one of the two charges would in time give its carrier to those bands. It stays at the defect here, since this thin cell's gap is wider or its own atoms hold it.", "With the passivant: In HSE06's charge +5 and +4 three anions have bonded to each other as N–N–O, with the added N between the nitride's own N132 and O232. So those energies and levels include oxidising an N of the nitride, and neither is nitrite."], "conventions": "Edges, levels and orbitals count from each functional's own valence edge of Al₀.₂₅Ga₀.₇₅N, where that layer comes nearest to the bare defect. A built-in field makes that edge vary with depth, which moves any energy that changes the charge. A binding energy is what it takes to remove the passivant, and a reaction energy is negative where passivation gives energy off. An energy at an edge or at mid-gap has the Fermi level there in Al₀.₂₅Ga₀.₇₅N, and each defect in its lowest held charge. Atoms keep their numbers in the clean stack, added ones follow those, and z runs across the layers. Each near atom is at its periodic image nearest the defect, so a bond may cross the cell's edge. An IAO charge is an atom's charge in our DFT code's intrinsic atomic orbitals.", "band_edges_eV": {"HSE06": {"Al₀.₂₅Ga₀.₇₅N": {"valence": 0.0, "conduction": 3.71}, "amorphous Al₂O₃": {"valence": -0.29, "conduction": 5.15}}, "HISS": {"Al₀.₂₅Ga₀.₇₅N": {"valence": 0.0, "conduction": 4.6}, "amorphous Al₂O₃": {"valence": -0.5, "conduction": 6.0}}, "TASK": {"Al₀.₂₅Ga₀.₇₅N": {"valence": 0.0, "conduction": 3.67}, "amorphous Al₂O₃": {"valence": -0.14, "conduction": 5.98}}, "r²SCAN": {"Al₀.₂₅Ga₀.₇₅N": {"valence": 0.0, "conduction": 2.89}, "amorphous Al₂O₃": {"valence": -0.03, "conduction": 4.34}}, "G₀W₀ from HSE06, in the bulk crystal, on HSE06's scale, with no like correction to the defect's levels": {"known_error": "G₀W₀'s edges aren't shown to be better than the hybrids'. It has no vertex terms or vibrations, its gap of Si is 1.41 eV, or 26% over the 1.12 measured at room temperature, and a start from r²SCAN made seven crystals' gaps 6 to 15% narrower.", "Al₀.₂₅Ga₀.₇₅N": {"valence": -0.83, "conduction": 3.65}}}, "binding_energy_eV": {"against a free N atom": {"with both in charge +2": {"HSE06": 2.26, "HISS": 2.1, "r²SCAN": 2.38}, "with both in charge +1": {"HSE06": 4.08, "HISS": 3.97, "r²SCAN": 4.08}, "with both in charge 0": {"HSE06": 5.07, "HISS": 5.22, "r²SCAN": 5.21}, "at the valence edge": {"HSE06": 2.85, "HISS": 3.48, "r²SCAN": 2.4}, "at mid-gap": {"HSE06": 4.16, "HISS": 4.17, "r²SCAN": 4.72}, "at the conduction edge": {"HSE06": 6.32, "HISS": 6.8, "r²SCAN": 6.18}}}, "reaction_energy_at_mid-gap_eV": {"exchanging atoms with N₂ molecules": {"HSE06": 0.74, "HISS": 0.52, "r²SCAN": 0.07}, "from NH₃, giving off 3/2 H₂": {"HSE06": 1.85, "HISS": 1.75, "r²SCAN": 1.06}}, "effect on the gap of Al₀.₂₅Ga₀.₇₅N": {"bare, it has a deep level in the gap; with the passivant, it has a deep level in the gap, though the search didn't reach charge +6, which may be lower": ["HSE06", "HISS", "TASK", "r²SCAN"]}, "lowest_held_charges_as_the_Fermi_level_rises_through_that_gap": {"bare": {"HSE06": ["+2", "0"], "HISS": ["+2", "0"], "TASK": ["+2", "0"], "r²SCAN": ["+2", "+1", "0"]}, "passivated": {"HSE06": ["+4", "+2", "+1", "0", "−1"], "HISS": ["+4", "+2", "+1", "0", "−1"], "TASK": ["+1", "0", "−1"], "r²SCAN": ["+1", "0", "−1"]}}, "charge_transition_levels_eV": {"bare": {"+2/+1, which are never the lowest together in HSE06": {"HSE06": 2.33, "HISS": 2.83, "TASK": 1.84, "r²SCAN": 1.67}, "+2/0": {"HSE06": 2.31, "HISS": 2.82, "TASK": 1.8, "r²SCAN": 1.69}, "+1/0, which are never the lowest together in HSE06": {"HSE06": 2.29, "HISS": 2.82, "TASK": 1.77, "r²SCAN": 1.71}}, "passivated": {"+5/+4": {"HSE06": -0.43, "HISS": -0.2, "TASK": -0.86, "r²SCAN": -0.87}, "+4/+3, which are never the lowest together in HSE06": {"HSE06": 0.45, "HISS": 0.91, "TASK": -0.67, "r²SCAN": -0.28}, "+4/+2": {"HSE06": 0.29, "HISS": 0.69, "TASK": -0.61, "r²SCAN": -0.37}, "+3/+2, which are never the lowest together in HSE06": {"HSE06": 0.13, "HISS": 0.47, "TASK": -0.54, "r²SCAN": -0.46}, "+2/+1": {"HSE06": 0.51, "HISS": 0.95, "TASK": -0.09, "r²SCAN": -0.03}, "+1/0": {"HSE06": 1.3, "HISS": 1.57, "TASK": 0.54, "r²SCAN": 0.58}, "0/−1": {"HSE06": 2.46, "HISS": 3.01, "TASK": 1.89, "r²SCAN": 1.92}}}, "agreement_of_the_functionals": {"spread_of_the_binding_energy_at_mid-gap": "0.56 eV, or 13% of HSE06's binding energy", "all_give_the_reaction_with_the_elements_one_sign": true}, "bare_at_mid-gap_in_HSE06": [{"charge": "+2", "net_spin_moment_mu_B": 0, "atoms": [{"atom": "Al211", "bonds_angstrom": {"O165": 1.707, "O164": 1.753, "O267": 1.778, "O232": 1.833}, "bond_angles_degrees": [94.3, 101.4, 103.7, 105.8, 113.2, 132.5], "iao_charge": 1.31, "iao_charge_in_the_clean_stack": 1.29}, {"atom": "Ga146", "bonds_angstrom": {"N128": 1.87, "N131": 1.874, "N132": 1.898}, "bond_angles_degrees": [116.3, 119.2, 120.3], "iao_charge": 0.93, "iao_charge_in_the_clean_stack": 0.94}, {"atom": "Al200", "bonds_angstrom": {"O278": 1.769, "O157": 1.824, "O162": 1.827, "O177": 1.872, "O232": 1.991}, "iao_charge": 1.33, "iao_charge_in_the_clean_stack": 1.29}], "distances_across_the_defect_angstrom": {"Al211–Al200": 3.42, "Al211–Ga146": 3.78, "Ga146–Al200": 3.86}, "largest_move_of_a_host_atom_angstrom": {"within 5 Å": 0.38, "beyond": 0.27}, "localised_orbitals": [{"eV": 3.45, "spin": "both", "filling": 0.0, "share_on_the_near_atoms": 0.59, "largest_shares": {"Ga146": 0.19, "N132": 0.08, "Al211": 0.05, "O164": 0.04}}], "included_correction_for_periodic_images_eV": 0.54}], "passivated_in_HSE06": [{"charge": "+5", "net_spin_moment_mu_B": 0, "atoms": [{"atom": "N286", "bonds_angstrom": {"N132": 1.217, "O232": 1.351, "Ga146": 1.951}, "bond_angles_degrees": [115.8, 117.9, 122.5], "iao_charge": 0.2}, {"atom": "Ga117", "bonds_angstrom": {"N102": 1.888, "N101": 1.89, "N105": 1.892}, "bond_angles_degrees": [115.6, 118.1, 118.4], "iao_charge": 0.91, "iao_charge_in_the_clean_stack": 0.85}, {"atom": "N132", "bonds_angstrom": {"N286": 1.217, "Al147": 1.948}, "bond_angles_degrees": [118.3], "iao_charge": -0.34, "iao_charge_in_the_clean_stack": -0.91}, {"atom": "Ga146", "bonds_angstrom": {"N131": 1.853, "N128": 1.873, "N286": 1.951, "O156": 2.088}, "bond_angles_degrees": [83.9, 104.7, 104.9, 116.5, 122.6, 122.7], "iao_charge": 0.98, "iao_charge_in_the_clean_stack": 0.94}, {"atom": "Ga150", "bonds_angstrom": {"O165": 1.801, "N135": 1.842, "N134": 1.864}, "bond_angles_degrees": [110.0, 119.3, 121.7], "iao_charge": 0.99, "iao_charge_in_the_clean_stack": 0.93}, {"atom": "O185", "bonds_angstrom": {"Al204": 1.784, "Al255": 1.834, "Al211": 1.861}, "bond_angles_degrees": [104.8, 112.9, 134.5], "iao_charge": -0.89, "iao_charge_in_the_clean_stack": -0.91}, {"atom": "Al262", "bonds_angstrom": {"O170": 1.763, "O233": 1.782, "O217": 1.825, "O267": 1.847, "O237": 1.914}, "iao_charge": 1.31, "iao_charge_in_the_clean_stack": 1.29}, {"atom": "Al202", "bonds_angstrom": {"O219": 1.717, "O243": 1.857, "N7": 1.882, "O198": 1.891}, "bond_angles_degrees": [99.2, 100.1, 108.4, 108.6, 116.1, 123.9], "iao_charge": 1.28, "iao_charge_in_the_clean_stack": 1.25}], "new_bonds_angstrom": {"N132–N286": 1.22, "Ga146–O156": 2.09, "Ga146–N286": 1.95, "O185–Al211": 1.86, "Al204–O266": 1.89, "O212–Al228": 1.96, "Al214–O238": 2.03, "O217–Al262": 1.82, "Al224–O265": 2.21, "O232–N286": 1.35, "O265–Al283": 2.06}, "broken_bonds_angstrom": {"Ga117–N132": 2.72, "N132–Ga146": 2.74, "N132–Ga150": 2.58, "O185–Al262": 3.61, "Al202–O265": 3.19, "Al204–O232": 4.03, "O232–Al255": 3.15, "Al244–O266": 3.15}, "largest_move_of_a_host_atom_angstrom": {"within 5 Å": 1.77, "beyond": 1.12}, "localised_orbitals": [{"eV": 0.79, "spin": "both", "filling": 0.0, "share_on_the_near_atoms": 0.9, "largest_shares": {"N286": 0.35, "N132": 0.34, "O232": 0.07}}], "included_correction_for_periodic_images_eV": 3.16}, {"charge": "+4", "net_spin_moment_mu_B": 1, "atoms": [{"atom": "N286", "bonds_angstrom": {"N132": 1.336, "O232": 1.364, "Ga146": 1.881}, "bond_angles_degrees": [118.5, 118.5, 123.0], "iao_charge": 0.06}, {"atom": "Ga117", "bonds_angstrom": {"N102": 1.913, "N105": 1.913, "N101": 1.917}, "bond_angles_degrees": [112.2, 113.5, 114.2], "iao_charge": 0.88, "iao_charge_in_the_clean_stack": 0.85}, {"atom": "N132", "bonds_angstrom": {"N286": 1.336, "Al147": 1.961, "Ga150": 2.025}, "bond_angles_degrees": [102.4, 103.3, 127.7], "iao_charge": -0.55, "iao_charge_in_the_clean_stack": -0.91}, {"atom": "Ga146", "bonds_angstrom": {"N128": 1.863, "N131": 1.865, "N286": 1.881, "O156": 2.157}, "bond_angles_degrees": [82.9, 105.8, 108.0, 116.9, 119.0, 123.4], "iao_charge": 0.98, "iao_charge_in_the_clean_stack": 0.94}, {"atom": "O185", "bonds_angstrom": {"Al204": 1.785, "Al255": 1.8, "Al211": 1.878}, "bond_angles_degrees": [106.7, 111.7, 133.1], "iao_charge": -0.89, "iao_charge_in_the_clean_stack": -0.91}, {"atom": "Al262", "bonds_angstrom": {"O170": 1.766, "O233": 1.784, "O217": 1.828, "O267": 1.834, "O237": 1.915}, "iao_charge": 1.3, "iao_charge_in_the_clean_stack": 1.29}, {"atom": "Al202", "bonds_angstrom": {"O219": 1.72, "O243": 1.863, "O198": 1.885, "N7": 1.894}, "bond_angles_degrees": [99.1, 99.6, 106.5, 107.6, 118.3, 124.4], "iao_charge": 1.28, "iao_charge_in_the_clean_stack": 1.25}, {"atom": "O265", "bonds_angstrom": {"Al257": 1.789, "Al173": 1.875, "Al224": 2.105}, "bond_angles_degrees": [93.2, 93.8, 165.1], "iao_charge": -0.9, "iao_charge_in_the_clean_stack": -0.89}], "new_bonds_angstrom": {"N132–N286": 1.34, "Ga146–O156": 2.16, "Ga146–N286": 1.88, "O185–Al211": 1.88, "Al204–O266": 1.89, "O212–Al228": 2.03, "Al214–O238": 2.11, "O217–Al262": 1.83, "Al224–O265": 2.11, "O232–N286": 1.36}, "broken_bonds_angstrom": {"Ga117–N132": 2.45, "N132–Ga146": 2.84, "O185–Al262": 3.63, "Al202–O265": 2.97, "Al204–O232": 4.01, "O232–Al255": 3.1, "Al244–O266": 3.16}, "largest_move_of_a_host_atom_angstrom": {"within 5 Å": 1.78, "beyond": 1.14}, "hirshfeld_spins": {"N286": 0.49, "N132": 0.21, "O232": 0.09}, "hyperfine_couplings_MHz": [{"atom": "Ga150", "isotope": "Ga-69", "isotropic": 95.6, "principal_values": [77.6, 79.7, 129.7]}, {"atom": "N286", "isotope": "N-14", "isotropic": 41.1, "principal_values": [5.8, 6.2, 111.3]}, {"atom": "Ga146", "isotope": "Ga-69", "isotropic": -92.3, "principal_values": [-97.8, -91.7, -87.5]}, {"atom": "Al147", "isotope": "Al-27", "isotropic": 58.9, "principal_values": [52.6, 52.9, 71.1]}], "localised_orbitals": [{"eV": 1.58, "spin": "down", "filling": 0.0, "share_on_the_near_atoms": 0.92, "largest_shares": {"N286": 0.47, "N132": 0.19, "O232": 0.09}}], "included_correction_for_periodic_images_eV": 2.0}, {"charge": "+3", "net_spin_moment_mu_B": 0, "atoms": [{"atom": "N286", "bonds_angstrom": {"N132": 1.245, "Ga146": 1.947, "Al211": 2.079}, "bond_angles_degrees": [116.5, 120.3, 121.1], "iao_charge": -0.26}, {"atom": "Ga117", "bonds_angstrom": {"N102": 1.88, "N101": 1.883, "N105": 1.884}, "bond_angles_degrees": [119.0, 119.2, 120.6], "iao_charge": 0.89, "iao_charge_in_the_clean_stack": 0.85}, {"atom": "N132", "bonds_angstrom": {"N286": 1.245, "Al147": 2.019, "Ga150": 2.025}, "bond_angles_degrees": [100.4, 122.5, 130.3], "iao_charge": -0.28, "iao_charge_in_the_clean_stack": -0.91}, {"atom": "Ga146", "bonds_angstrom": {"N128": 1.868, "N131": 1.914, "N286": 1.947, "O156": 2.094}, "bond_angles_degrees": [84.5, 96.4, 114.5, 117.0, 122.9, 123.5], "iao_charge": 0.96, "iao_charge_in_the_clean_stack": 0.94}], "new_bonds_angstrom": {"N132–N286": 1.25, "Ga146–O156": 2.09, "Ga146–N286": 1.95, "Al211–N286": 2.08, "Al214–O238": 2.22}, "broken_bonds_angstrom": {"Ga117–N132": 3.28, "N132–Ga146": 2.74}, "largest_move_of_a_host_atom_angstrom": {"within 5 Å": 0.87, "beyond": 0.37}, "hirshfeld_spins": {"N286": 0.15, "N132": -0.15, "Ga146": -0.02}, "localised_orbitals": [{"eV": 1.25, "spin": "up", "filling": 0.0, "share_on_the_near_atoms": 0.9, "largest_shares": {"N132": 0.43, "N286": 0.28}}, {"eV": 1.33, "spin": "down", "filling": 0.0, "share_on_the_near_atoms": 0.92, "largest_shares": {"N286": 0.44, "N132": 0.28}}], "included_correction_for_periodic_images_eV": 1.16}, {"charge": "+2", "net_spin_moment_mu_B": 1, "atoms": [{"atom": "N286", "bonds_angstrom": {"N132": 1.393, "Ga146": 1.862, "Al211": 2.08}, "bond_angles_degrees": [102.8, 121.8, 124.5], "iao_charge": -0.39}, {"atom": "Ga117", "bonds_angstrom": {"N102": 1.916, "N101": 1.921, "N105": 1.923}, "bond_angles_degrees": [112.1, 113.3, 113.4], "iao_charge": 0.86, "iao_charge_in_the_clean_stack": 0.85}, {"atom": "N132", "bonds_angstrom": {"N286": 1.393, "Al147": 1.969, "Ga150": 1.974}, "bond_angles_degrees": [96.9, 105.2, 126.2], "iao_charge": -0.54, "iao_charge_in_the_clean_stack": -0.91}, {"atom": "Ga146", "bonds_angstrom": {"N128": 1.85, "N286": 1.862, "N131": 1.866}, "bond_angles_degrees": [107.9, 121.7, 122.8], "iao_charge": 0.96, "iao_charge_in_the_clean_stack": 0.94}], "new_bonds_angstrom": {"N132–N286": 1.39, "Ga146–N286": 1.86, "Al211–N286": 2.08}, "broken_bonds_angstrom": {"Ga117–N132": 2.43, "N132–Ga146": 2.56}, "largest_move_of_a_host_atom_angstrom": {"within 5 Å": 0.6, "beyond": 0.25}, "hirshfeld_spins": {"N286": 0.53, "N132": 0.22}, "hyperfine_couplings_MHz": [{"atom": "Ga146", "isotope": "Ga-69", "isotropic": -91.5, "principal_values": [-98.7, -94.4, -81.4]}, {"atom": "N286", "isotope": "N-14", "isotropic": 28.8, "principal_values": [-4.2, -2.6, 93.1]}, {"atom": "Al147", "isotope": "Al-27", "isotropic": 68.4, "principal_values": [60.3, 60.5, 84.3]}, {"atom": "Ga150", "isotope": "Ga-69", "isotropic": 28.9, "principal_values": [20.9, 22.7, 43.2]}], "localised_orbitals": [{"eV": 1.72, "spin": "down", "filling": 0.0, "share_on_the_near_atoms": 0.9, "largest_shares": {"N286": 0.49, "N132": 0.2}}], "included_correction_for_periodic_images_eV": 0.52}, {"charge": "+1", "net_spin_moment_mu_B": 0, "atoms": [{"atom": "N286", "bonds_angstrom": {"N132": 1.593, "Ga146": 1.83, "Al211": 1.983, "Al200": 2.104}, "bond_angles_degrees": [86.3, 94.5, 117.4, 119.4, 120.7, 121.2], "iao_charge": -0.66}, {"atom": "Ga117", "bonds_angstrom": {"N102": 1.927, "N101": 1.928, "N105": 1.933}, "bond_angles_degrees": [110.8, 111.8, 112.2], "iao_charge": 0.86, "iao_charge_in_the_clean_stack": 0.85}, {"atom": "N132", "bonds_angstrom": {"N286": 1.593, "Al147": 1.903, "Ga150": 1.948}, "bond_angles_degrees": [98.7, 99.7, 125.7], "iao_charge": -0.63, "iao_charge_in_the_clean_stack": -0.91}], "new_bonds_angstrom": {"N132–N286": 1.59, "Ga146–N286": 1.83, "Al200–N286": 2.1, "Al211–N286": 1.98}, "broken_bonds_angstrom": {"Ga117–N132": 2.38}, "largest_move_of_a_host_atom_angstrom": {"within 5 Å": 0.47, "beyond": 0.13}, "localised_orbitals": [{"eV": -0.53, "spin": "both", "filling": 1.0, "share_on_the_near_atoms": 0.52, "largest_shares": {"N286": 0.23, "N132": 0.12, "N135": 0.04}}], "included_correction_for_periodic_images_eV": 0.13}, {"charge": "0", "net_spin_moment_mu_B": 1, "atoms": [{"atom": "N286", "bonds_angstrom": {"Ga146": 1.846, "Al211": 1.879, "Al200": 1.919}, "bond_angles_degrees": [105.2, 123.6, 128.6], "iao_charge": -0.69}], "new_bonds_angstrom": {"Ga146–N286": 1.85, "Al200–N286": 1.92, "Al211–N286": 1.88}, "largest_move_of_a_host_atom_angstrom": {"within 5 Å": 0.08, "beyond": 0.04}, "hirshfeld_spins": {"N286": 0.73}, "hyperfine_couplings_MHz": [{"atom": "Ga146", "isotope": "Ga-69", "isotropic": -138.7, "principal_values": [-141.4, -140.1, -134.5]}, {"atom": "N286", "isotope": "N-14", "isotropic": 23.5, "principal_values": [-15.5, -15.2, 101.3]}, {"atom": "Al211", "isotope": "Al-27", "isotropic": -30.2, "principal_values": [-32.0, -29.9, -28.6]}, {"atom": "Al200", "isotope": "Al-27", "isotropic": -28.6, "principal_values": [-29.4, -29.0, -27.2]}], "localised_orbitals": [{"eV": 3.19, "spin": "down", "filling": 0.0, "share_on_the_near_atoms": 0.93, "largest_shares": {"N286": 0.67}}], "included_correction_for_periodic_images_eV": 0.0, "near_atoms_angstrom": {"N286": [0.0, 0.0, 0.0], "Ga146": [-0.1, -0.59, -1.75], "Al211": [1.62, 0.27, 0.91], "Al200": [-1.32, 0.94, 1.03], "O232": [0.39, 1.2, 2.11], "N132": [0.34, 1.29, -2.28], "O177": [-1.46, -0.6, 2.2], "O164": [2.44, -1.29, 0.34], "O157": [-2.79, 0.09, 0.11], "O162": [-1.3, 2.55, 0.06], "O165": [2.52, 1.58, 0.15], "Al214": [-2.6, -1.35, 1.11], "Al147": [-1.01, 2.5, -1.67], "N131": [1.23, -1.89, -2.28], "N128": [-1.85, -1.14, -2.36], "Ga150": [2.16, 1.69, -1.67], "O156": [-1.86, -2.64, 0.08]}}, {"charge": "−1", "net_spin_moment_mu_B": 0, "atoms": [{"atom": "N286", "bonds_angstrom": {"Al211": 1.782, "Ga146": 1.793, "Al200": 1.831}, "bond_angles_degrees": [105.2, 117.6, 127.4], "iao_charge": -1.08}], "new_bonds_angstrom": {"Ga146–N286": 1.79, "Al200–N286": 1.83, "Al211–N286": 1.78}, "largest_move_of_a_host_atom_angstrom": {"within 5 Å": 0.16, "beyond": 0.06}, "localised_orbitals": [{"eV": 0.29, "spin": "both", "filling": 1.0, "share_on_the_near_atoms": 0.8, "largest_shares": {"N286": 0.39, "Ga146": 0.08, "O232": 0.08, "N132": 0.07}}, {"eV": 0.5, "spin": "both", "filling": 1.0, "share_on_the_near_atoms": 0.89, "largest_shares": {"N286": 0.45, "O157": 0.12, "O164": 0.09}}, {"eV": 1.76, "spin": "both", "filling": 1.0, "share_on_the_near_atoms": 0.94, "largest_shares": {"N286": 0.66}}], "included_correction_for_periodic_images_eV": 0.14}], "higher_forms_with_the_passivant": {"charge +5": {"r²SCAN": [{"eV_higher": 0.08, "net_spin_moment_mu_B": 0, "new_bonds_angstrom": {"N132–N286": 1.22, "Ga146–O156": 2.09, "Ga146–N286": 1.94, "O185–Al211": 1.87, "O191–Al255": 2.24, "Al204–O266": 1.89, "O212–Al228": 1.97, "Al214–O238": 2.01, "O217–Al262": 1.83, "O232–N286": 1.39, "O265–Al283": 2.01}, "broken_bonds_angstrom": {"Ga117–N132": 2.71, "N132–Ga146": 2.77, "N132–Ga150": 2.51, "O185–Al262": 3.58, "Al202–O265": 3.23, "Al204–O232": 4.02, "O232–Al255": 3.2, "Al244–O266": 3.15}}, {"eV_higher": 2.01, "net_spin_moment_mu_B": 0, "new_bonds_angstrom": {"N101–Ga146": 2.27, "N132–N286": 1.23, "Al147–O158": 1.87, "O162–N286": 1.41, "Al173–O243": 2.24, "O212–Al228": 1.78, "O217–Al276": 2.05}, "broken_bonds_angstrom": {"Ga117–N132": 2.92, "N132–Al147": 2.36, "N132–Ga150": 2.63, "O158–Al230": 3.67, "O162–Al228": 3.1, "Al173–O263": 2.68, "O212–Al231": 3.05}}, {"eV_higher": 2.49, "net_spin_moment_mu_B": 0, "new_bonds_angstrom": {"N72–Ga117": 2.3, "N101–Ga146": 2.24, "N132–N286": 1.28, "O165–N286": 1.31, "Al211–O246": 1.92, "O212–Al228": 2.01}, "broken_bonds_angstrom": {"Ga117–N132": 3.0, "O165–Al275": 3.11}}]}, "charge +3": {"r²SCAN": [{"eV_higher": 0.07, "net_spin_moment_mu_B": 0, "new_bonds_angstrom": {"N132–N286": 1.26, "Ga146–O156": 2.1, "Ga146–N286": 1.94, "Al211–N286": 2.06, "Al214–O238": 2.16}, "broken_bonds_angstrom": {"Ga117–N132": 3.22, "N132–Ga146": 2.73}}, {"eV_higher": 0.28, "net_spin_moment_mu_B": 0, "new_bonds_angstrom": {"N132–N286": 1.26, "Ga146–O156": 2.15, "Ga146–N286": 1.95, "Al200–N286": 2.15, "O212–Al228": 2.05, "Al214–O238": 2.27}, "broken_bonds_angstrom": {"Ga117–N132": 3.24, "N132–Ga146": 2.72}}, {"eV_higher": 0.36, "net_spin_moment_mu_B": 0, "new_bonds_angstrom": {"N132–N286": 1.48, "Ga146–N286": 1.85, "O185–Al211": 1.9, "Al204–O266": 1.9, "O212–Al228": 2.04, "Al214–O238": 2.23, "O217–Al262": 1.83, "Al224–O265": 2.16, "O232–N286": 1.46}, "broken_bonds_angstrom": {"N132–Ga146": 2.77, "O185–Al262": 3.63, "Al202–O265": 2.81, "Al204–O232": 3.98, "O232–Al255": 3.08, "Al244–O266": 3.17}}, {"eV_higher": 0.99, "net_spin_moment_mu_B": 0, "new_bonds_angstrom": {"Ga146–N286": 2.11, "O164–N286": 1.26, "Al211–N286": 1.92, "O217–Al276": 1.99}, "broken_bonds_angstrom": {"Ga149–O164": 2.88, "O164–Al211": 2.51, "O267–Al275": 2.52}}, {"eV_higher": 2.31, "net_spin_moment_mu_B": 0, "new_bonds_angstrom": {"Al200–N286": 2.0, "Al211–N286": 1.94, "Al214–O238": 2.18, "O232–N286": 1.28}, "broken_bonds_angstrom": {"Al200–O232": 2.38, "Al211–O232": 2.61, "O232–Al255": 2.82, "O267–Al275": 2.46}}]}, "charge +2": {"r²SCAN": [{"eV_higher": 0.4, "net_spin_moment_mu_B": 1, "new_bonds_angstrom": {"Ga146–N286": 2.03, "O164–N286": 1.39, "Al211–N286": 1.86}, "broken_bonds_angstrom": {"O164–Al211": 2.33}}, {"eV_higher": 1.55, "net_spin_moment_mu_B": 1, "new_bonds_angstrom": {"Al200–N286": 1.97, "Al211–N286": 1.88, "O232–N286": 1.43}, "broken_bonds_angstrom": {"Al211–O232": 2.56, "O267–Al275": 2.49}}]}, "charge +1": {"r²SCAN": [{"eV_higher": 0.79, "net_spin_moment_mu_B": 2, "new_bonds_angstrom": {"Ga146–N286": 1.88, "Al200–N286": 2.21, "Al211–N286": 1.94}}, {"eV_higher": 0.94, "net_spin_moment_mu_B": 0, "new_bonds_angstrom": {"Ga146–N286": 1.92, "O164–N286": 1.62, "Al211–N286": 1.81}}, {"eV_higher": 1.08, "net_spin_moment_mu_B": 0, "new_bonds_angstrom": {"Ga146–N286": 1.96, "O177–N286": 1.65, "Al200–N286": 1.88, "Al211–N286": 1.95, "O212–Al228": 2.04}, "broken_bonds_angstrom": {"O177–Al255": 2.31}}]}, "charge 0": {"r²SCAN": [{"eV_higher": 1.07, "net_spin_moment_mu_B": 1, "new_bonds_angstrom": {"Ga146–N286": 1.87, "Al200–O206": 1.76, "Al211–N286": 1.86, "Al214–N286": 1.8}, "broken_bonds_angstrom": {"O162–Al200": 3.49, "Al200–O232": 3.68, "O206–Al214": 3.52}}]}}, "run_times": ["r²SCAN relaxation in our DFT code, 18 runs (284 to 285 atoms): 55 to 295 s each on 16 vCPUs (AMD EPYC, Intel Xeon).", "search of the defect's forms with the learned potential PET-MAD, 4 runs (284 to 285 atoms): 166 to 238 s each on 16 vCPUs (Intel Xeon).", "r²SCAN single point with a search for lower states in our DFT code, 4 runs (284 to 285 atoms): 111 to 298 s each on 16 vCPUs (AMD EPYC, Intel Xeon).", "r²SCAN rough single points on the proposed forms in our DFT code, 7 runs (284 to 285 atoms): 82 to 254 s each on 16 vCPUs (AMD EPYC, AMD EPYC 9755, Intel Xeon).", "relaxations with a learned potential, and not DFT, 16 runs (284 to 285 atoms): 7 to 19 s each on one shared H100.", "HSE06 relaxation in our DFT code (285 atoms): 322 s on 16 vCPUs (AMD EPYC).", "HSE06 single point with a search for lower states in our DFT code, 4 runs (284 to 285 atoms): 33 to 48 s each on one H200.", "HSE06 relaxation in our DFT code, 3 runs (284 atoms): 13 to 21 s each on one H200.", "r²SCAN relaxation in our DFT code, 39 runs (285 atoms): 9 to 37 s each on one H100.", "r²SCAN single point with a search for lower states in our DFT code, 8 runs (285 atoms): 14 to 26 s each on one H100.", "HSE06 relaxation in our DFT code, 9 runs (285 atoms): 13 to 88 s each on one H100.", "HSE06 single point with a search for lower states in our DFT code, 7 runs (285 atoms): 36 to 77 s each on one H100.", "HISS single point with a search for lower states in our DFT code, 4 runs (284 to 285 atoms): 49 to 76 s each on one H200.", "TASK single point with a search for lower states in our DFT code, 4 runs (284 to 285 atoms): 140 to 397 s each on 16 vCPUs (AMD EPYC, Intel Xeon).", "HISS single point with a search for lower states in our DFT code, 7 runs (285 atoms): 50 to 113 s each on one H100.", "TASK single point with a search for lower states in our DFT code, 7 runs (285 atoms): 13 to 27 s each on one H100."]}